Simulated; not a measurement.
{"formula": "LiHSO4", "space_group": "P2_1/c", "property": "phonon spectrum", "method": {"name": "harmonic phonons by finite displacements in r²SCAN+rVV10", "program": "The DFT code for the forces and phonopy 4.13 for the interpolation, with our own scripts for the force constants and sums", "known_error": "In our tests of r²SCAN on insulators without moments, the highest optical frequency at Γ, without any longitudinal shift, was typically 1.3% from the measured one (91 crystals) and the entropy at 298 K 1.2% (62), with nine in ten within about 6 and 4%, but one soft polar mode was 30% too low."}, "notes": ["The force constants are from frozen waves at 8 distinct wavevectors, on a superlattice that is at least 9 Å across.", "The LO–TO splitting is from Born charges and ε∞ found by perturbation theory with r²SCAN.", "The optical frequencies at Γ are without the shift of the longitudinal modes.", "The sums over the modes are given whether or not the crystal survives to each temperature, and leave out anharmonicity and thermal expansion.", "An instability between the calculated wavevectors could be missed, as could a weak one to a uniform strain.", "The Debye temperature is that of a Debye spectrum with the same mean frequency, and can lie far from the usual one, which rests on the sound waves.", "The dispersion's lines are in the reciprocal axes of the conventional cell, and run from Γ up to the wave that doubles the primitive cell. A point with * is interpolated, which is least sure for the lowest branches, and can make a real mode imaginary. At ζ = 0 the longitudinal modes have their shift for that direction. On a superlattice under 10 Å across, a low mode with * can be off by half or more, as one was in our test of HfVGe. Here the interpolation may well make the lowest modes too soft.", "Wavevectors q are in the reciprocal axes of the conventional cell.", "The remaining notes are on the crystal's structure and ground state.", "The gap in r²SCAN+rVV10 is typically 20 to 30% too narrow, by our tests."], "caution": "Some of these results are doubtful; see the notes after them.", "structure": {"cell": {"a": 4.928, "b": 7.199, "c": 8.564, "beta": 92.77}, "sites": [["Li", "4e", 0.0128, 0.1978, 0.0047], ["H", "4e", 0.3426, 0.6165, 0.2684], ["S", "4e", 0.2901, 0.5164, 0.7887], ["O", "4e", 0.1793, 0.5083, 0.6265], ["O", "4e", 0.1937, 0.1336, 0.3825], ["O", "4e", 0.2506, 0.7001, 0.8582], ["O", "4e", 0.3955, 0.0024, 0.7165]], "relaxed_in": "r²SCAN+rVV10", "starting_structure": "a calculated one from the Materials Project"}, "values": {"has_imaginary_modes": false, "highest_frequency_cm-1": 3067, "optical_frequencies_at_gamma_cm-1": [64, 77, 80, 89, 93, 98, 100, 111, 117, 121, 128, 129, 144, 147, 152, 153, 180, 199, 201, 209, 217, 306, 310, 318, 332, 359, 371, 371, 406, 408, 417, 428, 433, 440, 446, 452, 457, 471, 479, 499, 525, 561, 564, 572, 573, 588, 590, 599, 611, 614, 629, 644, 645, 820, 827, 832, 834, 897, 898, 902, 904, 1052, 1053, 1081, 1086, 1156, 1172, 1174, 1215, 1270, 1278, 1289, 1311, 1316, 1316, 1318, 1319, 2958, 2962, 3027, 3056], "highest_longitudinal_frequency_at_gamma_cm-1": 3067, "frequencies_at_zone_boundary_cm-1": {"q = (0, 1/2, 0)": [36, 36, 67, 67, 84, 84, 92, 92, 107, 107, 114, 114, 117, 117, 137, 137, 140, 140, 161, 161, 210, 210, 215, 215, 308, 308, 323, 323, 370, 370, 401, 401, 420, 420, 427, 427, 439, 439, 455, 455, 471, 471, 522, 522, 568, 568, 572, 572, 592, 592, 602, 602, 622, 622, 651, 651, 824, 824, 832, 832, 898, 898, 904, 904, 1069, 1069, 1077, 1077, 1172, 1172, 1195, 1195, 1287, 1287, 1301, 1301, 1316, 1316, 1346, 1346, 3002, 3002, 3058, 3058], "q = (0, 0, 1/2)": [40, 40, 55, 55, 80, 80, 86, 86, 105, 105, 116, 116, 125, 125, 136, 136, 148, 148, 160, 160, 198, 198, 212, 212, 309, 309, 343, 343, 365, 365, 392, 392, 414, 414, 428, 428, 445, 445, 462, 462, 474, 474, 528, 528, 563, 563, 574, 574, 589, 589, 608, 608, 619, 619, 645, 645, 828, 828, 834, 834, 898, 898, 903, 903, 1053, 1053, 1086, 1086, 1162, 1162, 1219, 1219, 1272, 1272, 1312, 1312, 1316, 1316, 1329, 1329, 2961, 2961, 3048, 3048], "q = (1/2, 0, 0)": [46, 69, 76, 82, 83, 86, 88, 93, 103, 105, 107, 113, 117, 119, 125, 128, 134, 136, 156, 156, 198, 204, 206, 208, 301, 313, 325, 339, 377, 381, 385, 388, 409, 416, 418, 421, 449, 457, 465, 465, 475, 489, 494, 495, 568, 581, 582, 582, 584, 589, 594, 607, 608, 628, 637, 642, 813, 826, 831, 835, 912, 924, 926, 933, 1055, 1056, 1094, 1131, 1161, 1165, 1167, 1191, 1268, 1272, 1281, 1301, 1331, 1339, 1340, 1343, 2962, 2965, 3040, 3044], "q = (1/2, 0, 1/2)": [47, 47, 75, 75, 83, 83, 88, 88, 96, 96, 118, 118, 125, 125, 135, 135, 137, 137, 155, 155, 198, 198, 207, 207, 306, 306, 338, 338, 369, 369, 388, 388, 406, 406, 426, 426, 450, 450, 470, 470, 482, 482, 493, 493, 571, 571, 582, 582, 588, 588, 599, 599, 618, 618, 641, 641, 821, 821, 834, 834, 917, 917, 930, 930, 1055, 1055, 1103, 1103, 1162, 1162, 1188, 1188, 1271, 1271, 1293, 1293, 1334, 1334, 1342, 1342, 2964, 2964, 3043, 3043], "q = (1/2, 1/2, 1/2)": [50, 50, 64, 64, 76, 76, 88, 88, 93, 93, 109, 109, 125, 125, 142, 142, 157, 157, 157, 157, 194, 194, 201, 201, 314, 314, 332, 332, 378, 378, 392, 392, 419, 419, 425, 425, 438, 438, 454, 454, 483, 483, 491, 491, 571, 571, 573, 573, 594, 594, 594, 594, 621, 621, 642, 642, 823, 823, 830, 830, 919, 919, 928, 928, 1074, 1074, 1077, 1077, 1162, 1162, 1183, 1183, 1282, 1282, 1283, 1283, 1340, 1340, 1346, 1346, 3003, 3003, 3015, 3015], "q = (1/2, 1/2, 0)": [57, 57, 73, 73, 85, 85, 91, 91, 97, 97, 110, 110, 121, 121, 137, 137, 146, 146, 160, 160, 190, 190, 203, 203, 310, 310, 337, 337, 375, 375, 401, 401, 414, 414, 423, 423, 436, 436, 465, 465, 475, 475, 494, 494, 572, 572, 574, 574, 588, 588, 599, 599, 619, 619, 642, 642, 822, 822, 829, 829, 917, 917, 930, 930, 1072, 1072, 1082, 1082, 1163, 1163, 1183, 1183, 1273, 1273, 1292, 1292, 1335, 1335, 1350, 1350, 3005, 3005, 3014, 3014], "q = (0, 1/2, 1/2)": [60, 60, 61, 61, 75, 75, 93, 93, 96, 96, 116, 116, 125, 125, 137, 137, 147, 147, 152, 152, 209, 209, 211, 211, 311, 311, 327, 327, 383, 383, 390, 390, 420, 420, 429, 429, 440, 440, 458, 458, 481, 481, 496, 496, 566, 566, 572, 572, 599, 599, 600, 600, 620, 620, 650, 650, 826, 826, 833, 833, 899, 899, 904, 904, 1069, 1069, 1076, 1076, 1175, 1175, 1195, 1195, 1285, 1285, 1301, 1301, 1317, 1317, 1343, 1343, 3007, 3007, 3041, 3041]}, "dispersion_cm-1": {"(ζ, 0, 0)": {"ζ = 0": [0, 0, 0, 64, 77, 80, 89, 94, 98, 100, 111, 117, 121, 128, 129, 144, 147, 152, 153, 180, 199, 201, 209, 221, 306, 310, 332, 335, 371, 371, 379, 406, 408, 417, 428, 433, 446, 452, 453, 457, 471, 489, 499, 525, 561, 564, 573, 587, 588, 599, 604, 611, 614, 630, 644, 645, 820, 827, 832, 834, 897, 898, 902, 931, 1052, 1053, 1086, 1134, 1156, 1171, 1174, 1215, 1270, 1278, 1289, 1311, 1316, 1316, 1318, 1342, 2958, 2962, 3053, 3056], "ζ = 1/4*": [45, 48, 49, 72, 77, 78, 83, 94, 98, 104, 110, 116, 122, 125, 128, 137, 142, 144, 151, 173, 196, 202, 207, 212, 302, 312, 331, 337, 372, 374, 383, 396, 413, 416, 422, 433, 447, 448, 457, 467, 471, 491, 494, 508, 564, 570, 578, 586, 587, 597, 598, 609, 611, 629, 639, 643, 816, 827, 832, 834, 905, 914, 915, 932, 1054, 1054, 1090, 1133, 1161, 1166, 1169, 1202, 1271, 1273, 1284, 1308, 1322, 1329, 1331, 1341, 2960, 2964, 3048, 3048], "ζ = 1/2": [46, 69, 76, 82, 83, 86, 88, 93, 103, 105, 107, 113, 117, 119, 125, 128, 134, 136, 156, 156, 198, 204, 206, 208, 301, 313, 325, 339, 377, 381, 385, 388, 409, 416, 418, 421, 449, 457, 465, 465, 475, 489, 494, 495, 568, 581, 582, 582, 584, 589, 594, 607, 608, 628, 637, 642, 813, 826, 831, 835, 912, 924, 926, 933, 1055, 1056, 1094, 1131, 1161, 1165, 1167, 1191, 1268, 1272, 1281, 1301, 1331, 1339, 1340, 1343, 2962, 2965, 3040, 3044]}, "(0, ζ, 0)": {"ζ = 0": [0, 0, 0, 64, 77, 81, 89, 93, 98, 100, 111, 117, 122, 129, 129, 144, 147, 152, 153, 179, 201, 209, 217, 227, 306, 310, 318, 333, 359, 371, 381, 406, 410, 417, 428, 433, 440, 446, 452, 457, 479, 495, 499, 541, 564, 571, 572, 573, 588, 590, 605, 611, 617, 629, 644, 645, 820, 827, 833, 834, 897, 898, 904, 905, 1052, 1069, 1081, 1086, 1171, 1172, 1174, 1215, 1270, 1289, 1306, 1311, 1316, 1318, 1319, 1360, 2958, 3027, 3056, 3061], "ζ = 1/4*": [19, 36, 47, 62, 79, 83, 90, 94, 101, 103, 103, 119, 123, 127, 128, 137, 141, 147, 154, 183, 204, 206, 216, 223, 306, 309, 319, 329, 363, 372, 387, 411, 414, 419, 422, 428, 442, 447, 448, 458, 475, 484, 507, 535, 566, 570, 571, 573, 591, 593, 598, 610, 617, 627, 647, 649, 821, 829, 829, 834, 898, 898, 904, 905, 1058, 1071, 1078, 1084, 1170, 1174, 1181, 1208, 1276, 1290, 1304, 1306, 1313, 1316, 1332, 1356, 2974, 3022, 3056, 3060], "ζ = 1/2": [36, 36, 67, 67, 84, 84, 92, 92, 107, 107, 114, 114, 117, 117, 137, 137, 140, 140, 161, 161, 210, 210, 215, 215, 308, 308, 323, 323, 370, 370, 401, 401, 420, 420, 427, 427, 439, 439, 455, 455, 471, 471, 522, 522, 568, 568, 572, 572, 592, 592, 602, 602, 622, 622, 651, 651, 824, 824, 832, 832, 898, 898, 904, 904, 1069, 1069, 1077, 1077, 1172, 1172, 1195, 1195, 1287, 1287, 1301, 1301, 1316, 1316, 1346, 1346, 3002, 3002, 3058, 3058]}, "(0, 0, ζ)": {"ζ = 0": [0, 0, 0, 64, 77, 80, 89, 93, 98, 100, 111, 117, 121, 128, 129, 147, 147, 152, 153, 180, 199, 201, 209, 218, 306, 310, 332, 357, 360, 371, 371, 406, 408, 417, 428, 433, 445, 446, 452, 457, 471, 499, 525, 527, 561, 564, 573, 574, 588, 590, 599, 611, 614, 629, 644, 645, 827, 829, 832, 834, 897, 898, 902, 905, 1052, 1053, 1086, 1086, 1156, 1171, 1215, 1217, 1270, 1278, 1311, 1312, 1316, 1316, 1318, 1338, 2958, 2962, 3041, 3056], "ζ = 1/4*": [23, 24, 46, 62, 70, 82, 86, 92, 96, 111, 113, 115, 121, 129, 137, 139, 147, 149, 151, 175, 198, 199, 210, 216, 307, 310, 335, 352, 360, 369, 379, 402, 410, 416, 428, 431, 445, 445, 454, 462, 469, 490, 527, 527, 562, 564, 574, 574, 588, 590, 602, 610, 615, 625, 644, 645, 827, 829, 833, 834, 897, 898, 902, 904, 1052, 1053, 1086, 1086, 1157, 1168, 1216, 1218, 1270, 1276, 1311, 1312, 1316, 1316, 1322, 1336, 2959, 2962, 3043, 3053], "ζ = 1/2": [40, 40, 55, 55, 80, 80, 86, 86, 105, 105, 116, 116, 125, 125, 136, 136, 148, 148, 160, 160, 198, 198, 212, 212, 309, 309, 343, 343, 365, 365, 392, 392, 414, 414, 428, 428, 445, 445, 462, 462, 474, 474, 528, 528, 563, 563, 574, 574, 589, 589, 608, 608, 619, 619, 645, 645, 828, 828, 834, 834, 898, 898, 903, 903, 1053, 1053, 1086, 1086, 1162, 1162, 1219, 1219, 1272, 1272, 1312, 1312, 1316, 1316, 1329, 1329, 2961, 2961, 3048, 3048]}}, "density_of_states": {"bin_width_cm-1": 200, "percent_of_modes": [25, 13, 23, 6, 10, 9, 10, 0, 0, 0, 0, 0, 0, 0, 2, 3]}, "mean_frequency_cm-1": 678, "mean_frequency_by_element_cm-1": {"Li": 396, "H": 1623, "S": 684, "O": 510}, "debye_temperature_of_the_mean_frequency_K": 1300, "widest_gap_cm-1": 1598, "branch_groups": [{"branches": 24, "range_cm-1": [0, 227], "kinetic_energy_percent": {"O": 79, "S": 16}}, {"branches": 20, "range_cm-1": [301, 541], "kinetic_energy_percent": {"Li": 51, "O": 46}}, {"branches": 10, "range_cm-1": [561, 630], "kinetic_energy_percent": {"O": 71, "S": 21}}, {"branches": 2, "range_cm-1": [637, 652], "kinetic_energy_percent": {"O": 60, "Li": 19, "S": 17}}, {"branches": 4, "range_cm-1": [813, 835], "kinetic_energy_percent": {"H": 90}}, {"branches": 4, "range_cm-1": [897, 933], "kinetic_energy_percent": {"O": 72, "S": 26}}, {"branches": 4, "range_cm-1": [1050, 1134], "kinetic_energy_percent": {"O": 79, "S": 20}}, {"branches": 4, "range_cm-1": [1156, 1219], "kinetic_energy_percent": {"O": 55, "S": 38}}, {"branches": 8, "range_cm-1": [1268, 1360], "kinetic_energy_percent": {"H": 42, "O": 33, "S": 24}}, {"branches": 4, "range_cm-1": [2958, 3067], "kinetic_energy_percent": {"H": 93}}], "zero_point_energy_meV_per_atom": 126.0, "vibrational_free_energy_meV_per_atom": {"50 K": 126, "100 K": 124, "200 K": 116, "298 K": 103, "600 K": 34, "1000 K": -104}, "vibrational_entropy_J_per_K_mol_atoms": {"50 K": 1.7, "100 K": 4.8, "200 K": 10.6, "298 K": 15.6, "600 K": 27.5, "1000 K": 38.3}, "isochoric_heat_capacity_J_per_K_mol_atoms": {"50 K": 3.1, "100 K": 6.2, "200 K": 10.8, "298 K": 14.2, "600 K": 19.7, "1000 K": 22.3}, "isochoric_specific_heat_at_298_K_J_per_g_K": 0.954, "mean_on_site_force_constant_N_per_m": {"Li": 71, "H": 212, "S": 1304, "O": 418}, "rms_displacement_along_one_axis_at_298_K_Å": null, "rms_displacement_along_one_axis_at_0_K_Å": {"Li": 0.088, "H": 0.131, "S": 0.049, "O": 0.071}, "rms_displacement_by_axis_at_298_K_Å": null}, "measured": ["Measured: standard entropy 109 J/(mol K).", "Measured: standard entropy 15.6 J/(K·mol of atoms).", "Measured: standard entropy 109 J/(mol K), or 15.6 J/(K·mol of atoms)."], "ground_state": {"method": "r²SCAN+rVV10", "program": "dft", "energy_above_hull_meV_per_atom": 0, "magnetic_order": "none"}, "notes_on_the_results": {"notes": ["The zone's boundary is listed only where a wave doubles the cell. The softest mode there has 64% of its kinetic energy on O and 29% on S. O moves furthest.", "In the interpolation, a few waves near zero frequency give 20% of the atoms' mass-weighted mean square displacement when warm. So the displacements at 298 K are unsettled and may be far off, and those at 0 K and the sums at 50 to 200 K are less sure than the rest.", "The displacements at 0 K are rough, since they rest on long waves that slide layers, chains or molecules past one another."]}, "run_times": {"this_property": ["r²SCAN+rVV10 single point (28 atoms, 32 k-points): 27 s on 4 vCPUs (AMD EPYC).", "r²SCAN+rVV10 single point, 193 runs: from 5 s (28 atoms, 32 k-points) to 21 s (56 atoms, 16 k-points) on 16 vCPUs, summing to 42 min.", "r²SCAN DFPT permittivity and Born charges with their ground state (28 atoms, 36 k-points, further k-points of its own for the field's response): 16 s on 16 vCPUs (AMD EPYC).", "phonopy, phonon spectrum and thermal properties from given force constants (28 atoms): 11 s on 4 vCPUs (AMD EPYC).", "phonopy, phonon density of states from given force constants (28 atoms): 5 s on 4 vCPUs (AMD EPYC).", "phonopy, phonon dispersion from given force constants (28 atoms): 2 s on 4 vCPUs (AMD EPYC).", "Together these used 11 vCPU-hours."]}}